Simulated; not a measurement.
{"formula": "Hf2AuAl", "space_group": "Amm2", "property": "optical response and colour of a metal", "method": {"name": "r²SCAN", "program": "dft", "known_error": "In our tests on 21 metals, its reflectance near 633 nm missed the measured one by 4 percentage points in the median, but by 19 to 28 in copper, TiN and AuAl₂, and in an earlier test by 38 in VN."}, "notes": ["The spectrum is that of independent particles, without local fields or spin–orbit coupling. The free electrons' damping isn't calculated, but taken as 0.1 eV. The transitions between bands are smeared by 0.1 eV, and their lifetimes, which would smooth peaks and dips, are left out.", "A reflectance is a flat surface's at normal incidence, and the colour is that of its mirror reflection in daylight. They and ε are means over polarisations. The film is free-standing and has that mean ε, and the sunlight is AM1.5G. The sphere is far smaller than the wavelength, and a value for a range is a mean over photon energy.", "r²SCAN puts the filled d bands of Au too high, so any transitions from them begin too low, in a true metal by some tenths of an eV.", "The lowest plasmon is taken as the first energy at which ε₁ rises through zero with an ε₂ under 2, or under 5 if that zero is sharp. The strongest peak of energy loss can lie far higher. Over 8 eV ε₁ often grazes zero, so the plasmon can be many eV wide, and another zero could have counted. Its energy hasn't been tested against measurement."], "values": {"unscreened_plasma_energy_of_free_electrons_eV": 4.19, "least_unscreened_plasma_energy_over_polarisations_eV": 2.84, "polarisation_of_plasmon_and_onset": "along b", "lowest_plasmon_eV": 15.15, "interband_onset_eV": null, "reflectance_percent": {"450 nm": 42, "550 nm": 43, "633 nm": 49, "650 nm": 50}, "permittivity_at_633_nm": {"ε1": -0.17, "ε2": 15}, "interband_ε2": {"0.5 eV": 37, "0.75 eV": 28, "1 eV": 31, "1.25 eV": 29, "1.5 eV": 19, "2 eV": 14, "3 eV": 11, "5 eV": 9.6}, "plasmonic_quality_−ε1/ε2_at_633_nm": 0.01, "colour_CIELAB": {"L*": 72, "a*": 4, "b*": 3, "C*": 5}, "sunlight_absorbed_by_an_opaque_piece_percent": 46, "daylight_through_a_10_nm_film_percent": 35, "width_of_hyperbolic_range_eV": 0.0, "absorption_of_a_small_sphere_in_water_um2_per_um3": {"400 to 700 nm": 18, "700 to 1350 nm": 6.3}, "mean_interband_ε2_from_800_to_2500_nm": 28}, "structure": {"cell": {"a": 4.212, "b": 3.324, "c": 11.004}, "sites": [["Hf", "2a", 0, 0, 0], ["Hf", "2b", 0.5, 0, 0.3332], ["Au", "2a", 0, 0, 0.7345], ["Al", "2b", 0.5, 0, 0.5943]], "relaxed_in": "r²SCAN", "starting_structure": "a calculated one from the Alexandria database"}, "ground_state": {"method": "r²SCAN", "program": "dft", "energy_above_hull_meV_per_atom": 53, "magnetic_order": "none"}, "notes_on_the_results": {"notes": ["The free electrons' plasma energy is 4.19 eV (4.2 along a, 5.2 along b and 2.8 along c). The plasmon is given for light polarised along b, where the crystal conducts best. That polarisation's ε₁ first rises through zero at 2.23 eV, but with an ε₂ of 11 that is too damped to count as a plasmon. The lowest zero that is sharp, or has little loss, is the plasmon at 15.15 eV.", "For light polarised along b, the ε₂ of the transitions between bands is already over 1 at 0.3 eV, the lowest energy that is looked at, so no onset is given. A clear window, in which it stays under 1 just above the plasmon, is looked for only where the plasmon lies under 5 eV.", "At 633 nm, by axis, ε is 2.3 + 17i along a, −1.8 + 13i along b and −1.1 + 14i along c.", "The absorption of a small sphere of it in water has no strong, clear peak between 0.5 and 5 eV, but rises to 44 μm² per μm³ by 5 eV. The sphere's plasmon needs ε₁ near −3.5 and a small ε₂.", "From 4.58 eV to 5.50 eV, ε₁ is negative for one polarisation and positive for another, and that is the widest of several such stretches. But to count as hyperbolic it has to be larger in size than ε₂ in both, and no such range is 0.05 eV wide. Within that stretch it comes nearest at 5.16 eV, where ε is −1.7 + 8.4i along a, 3.5 + 8.1i along b and −0.48 + 9.7i along c."]}, "run_times": {"this_property": ["r²SCAN single point with independent-particle optics (4 atoms, 756 k-points, 378-point k-mesh for the optics, 72 bands, k·p interpolation between the k-points): 71 s on 4 vCPUs (Intel Xeon)."]}}